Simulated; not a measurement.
{"formula": "MnCrS4", "space_group": "P2/m", "property": "orbital make-up of the electronic states", "method": {"name": "r²SCAN+rVV10, with Löwdin's projections of the states", "program": "our DFT code", "known_error": "In our tests on 61 crystals, our DFT code and VASP agreed within 0.05 eV on a centre and 1 point on a share nine times in ten, but another choice of orbitals often changes a share by 10 to 60% of itself, and typically moves a centre by 0.1 eV, or by 0.3 for an early metal's d and 0.7 for a metal's p."}, "notes": ["Our DFT code projects the states on free atoms' orbitals, made orthogonal by Löwdin's method, and our own script averages over energy, so counts and shares are approximate.", "A shell's centre is the mean energy of the middle 80% of its filled states, over all its element's atoms, and its marks are the means around their 10% and 90% points. Its count includes its share of the bonds, so a formally empty shell has one too.", "Energies are from the Fermi level, and states are counted down to −12 eV, or −17 for Cr 3d and S 3p. A shell may have gaps between its marks, so its centre is a mean and needn't be a level. Weight in a distant band can pull a mark far out, and the centre too.", "Densities of states are of both spins, and are converged to about 5%, except beside narrow peaks and in dips. Those at the Fermi level are averaged over about 0.1 eV, so beside a steep edge they take in its tail.", "The rest of the states lies in shells that aren't named, such as most elements' outer s, or in no orbital, as between the atoms. Most metals' empty p shells aren't projected on, so their neighbours' counts and shares take in part of that weight.", "The remaining notes are on the crystal's structure and ground state.", "Without a U, r²SCAN+rVV10 can turn an insulating sulfide or selenide with moments into a metal, as r²SCAN did GaV₄S₈ in our tests, though most such metals had no gap in HSE06 either.", "r²SCAN+rVV10 can give a metal moments that are too large, or that the real one lacks, and can choose the wrong order."], "structure": {"cell": {"a": 5.829, "b": 3.378, "c": 5.33, "beta": 90.13}, "sites": [["Mn", "1a", 0, 0, 0], ["Cr", "1e", 0.5, 0.5, 0], ["S", "2m", 0.332, 0, 0.2485], ["S", "2n", 0.1628, 0.5, 0.7555]], "relaxed_in": "r²SCAN+rVV10", "starting_structure": "a calculated one from the Alexandria database"}, "values": {"filled_shells": {"Mn 3d": {"electrons_per_atom": 5.3, "centre_eV": -3.42, "lower_mark_eV": -5.0, "upper_mark_eV": -1.7}, "Cr 3d": {"electrons_per_atom": 4.8, "centre_eV": -2.3, "lower_mark_eV": -6.0, "upper_mark_eV": -0.6}, "S 3p": {"electrons_per_atom": 4.5, "centre_eV": -3.04, "lower_mark_eV": -5.2, "upper_mark_eV": -0.9}}, "states_at_the_fermi_level_per_eV_per_atom": 0.36, "mean_states_per_eV_per_atom_in_ranges_from_the_fermi_level": {"−1.5 to 0 eV": 0.65, "−0.3 to 0 eV": 0.37, "0 to 0.3 eV": 0.35, "0 to 1.5 eV": 0.29}, "shares_at_the_fermi_level_percent": {"S 3p": 69, "Cr 3d": 24, "Mn 3d": 4, "the rest": 3}, "states_at_the_fermi_level_per_eV_per_atom_of_its_element": {"Mn 3d": 0.078, "Cr 3d": 0.51, "S 3p": 0.37}}, "ground_state": {"method": "r²SCAN+rVV10", "program": "our DFT code", "energy_above_hull_meV_per_atom": 56, "magnetic_order": "ferromagnetic"}, "notes_on_the_results": {"notes": ["Within 1.5 eV of the Fermi level the density of states, per eV and atom and averaged over about 0.1 eV, is highest (0.89) at −1.20 eV. Within 1.5 eV of the Fermi level it is lowest (0.031) at +0.80 eV."]}, "run_times": {"this_property": ["Our DFT code, r²SCAN+rVV10 single point with density of states (6 atoms, 462 k-points, 2,717-point k-mesh for the density of states, spin-polarised): 78 s on 16 vCPUs (Intel Xeon)."]}}